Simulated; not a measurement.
{"formula": "Sc4O5", "space_group": "I4/m", "property": "Bader charges", "method": {"name": "r²SCAN, with Bader's analysis of the density", "program": "our DFT code", "known_error": "In our tests on over 100 crystals, our DFT code's and VASP's mean charges of an element differed by 0.01 e in the median, and by about 0.3 e at most, in perchlorates, where our DFT code's match a calculation with all the electrons."}, "notes": ["Sites are numbered by element in the order of the structure's list, and are given only where an element's atoms differ by 0.05 e or more.", "A Bader charge is not an oxidation state: in a salt it's usually smaller, and in an alloy it also counts how the atoms share the space.", "Our own script averages the atoms' charges, and gives any maximum of the density on a bond between two like atoms of a non-metal or metalloid to those atoms.", "Electrons between the atoms, as in an electride, count as an atom's unless the density has a maximum there."], "structure": {"cell": {"a": 6.948, "c": 4.333}, "sites": [["Sc", "8h", 0.1057, 0.2914, 0], ["O", "2a", 0, 0, 0], ["O", "8h", 0.1848, 0.6022, 0]], "relaxed_in": "r²SCAN", "starting_structure": "a calculated one from the Alexandria database"}, "values": {"mean_charges_e": {"Sc": 1.84, "O": -1.47}, "charges_of_unlike_sites_e": {"O1": -1.42, "O2": -1.48}, "mean_basin_volumes_Å3": {"Sc": 9.0, "O": 13.7}}, "ground_state": {"method": "r²SCAN", "program": "our DFT code", "energy_above_hull_meV_per_atom": 89, "magnetic_order": "none"}, "run_times": {"this_property": ["Our DFT code, r²SCAN single point with Bader charges (9 atoms, 864 k-points): 14 s on 4 vCPUs (AMD EPYC)."]}}